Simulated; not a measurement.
{"formula": "Ba3GeS5", "space_group": "Pnma", "property": "relaxed structure and ground state", "method": {"name": "RPBE", "program": "dft", "in_general": "The crystal is relaxed with density functional theory in a plane-wave PAW code, using RPBE, a GGA functional, with spin. DFT starts from a learned potential's guess (PET-MAD or PET-OMat) where that lies near the starting structure, and from the starting structure too where the guess goes far. A few collinear magnetic orders are tried wherever a moment survives, and the relaxation keeps the starting symmetry unless such an order lowers it. All this is at 0 K, for perfectly ordered crystals, without zero-point energy, spin–orbit coupling, a Hubbard U or long-range dispersion forces."}, "values": {"volume_Å3_per_atom": 29.97, "density_g_per_cm3": 3.97, "formation_energy_eV_per_atom": -1.552, "band_gap_eV": 2.16, "least_direct_gap_eV": 2.24, "magnetic_order": "none"}, "structure": {"cell": {"a": 12.463, "b": 9.686, "c": 8.938}, "sites": [["Ba", "4c", 0.0125, 0.25, 0.1183], ["Ba", "8d", 0.1873, 0.0191, 0.5765], ["Ge", "4c", 0.4029, 0.25, 0.8018], ["S", "4c", 0.2252, 0.25, 0.8486], ["S", "4c", 0.2665, 0.25, 0.3169], ["S", "4c", 0.4998, 0.25, 0.0114], ["S", "8d", 0.0568, 0.5621, 0.1714]], "relaxed_in": "RPBE", "starting_structure": "a measured one from the Crystallography Open Database", "before_relaxation": {"space_group": "Pnma", "cell": {"a": 12.053, "b": 9.55, "c": 8.598}, "sites": [["Ba", "4c", 0.0215, 0.25, 0.1114], ["Ba", "8d", 0.1808, 0.0182, 0.5771], ["Ge", "4c", 0.4008, 0.25, 0.805], ["S", "4c", 0.2196, 0.25, 0.851], ["S", "4c", 0.2664, 0.25, 0.3186], ["S", "4c", 0.4972, 0.25, 0.0214], ["S", "8d", 0.0571, 0.5592, 0.1806]]}}, "measured": ["Measured at an unlisted temperature: a = 12.053 Å, b = 9.550 Å and c = 8.598 Å (Pan et al., Journal of Solid State Chemistry, 2014; COD 1562237). The relaxed volume is 9.0% larger. In the measured cell, the relaxed fractional coordinates put every atom within 0.13 Å of its measured place."], "notes_on_the_results": {"notes": ["Relaxed Ba₃GeS₅: space group Pnma, 36 atoms in the primitive cell, 29.97 Å³ per atom, 3.97 g/cm³", "Neighbours: Ba1 has 8 S at 3.11 to 3.63 Å [distorted BaS₈ triangular dodecahedron]. Ba2 has 9 S at 3.33 to 4.05 Å and 2 Ge at 3.75 and 4.03 Å. Ge has 4 S (2 at 2.22, 1 at 2.23 and 1 at 2.25 Å) [GeS₄ tetrahedron]. S1 and S3 have 1 Ge at 2.23 to 2.25 Å and 5 Ba at 3.31 to 3.58 Å. S2 has 6 Ba at 3.12 to 3.63 Å. S4 has 1 Ge at 2.22 Å and 5 Ba (3 at 3.11 to 3.33 and 2 at 3.81 to 4.05 Å).", "Formation energy: −1.552 eV per atom, from bcc Ba (space group Im-3m), Ge (space group Fd-3m) and orthorhombic S₈ (space group Fddd).", "Magnetism: no moments survive from a start with parallel spins.", "Band gap (RPBE): 2.16 eV, indirect, from Γ to the zone-boundary point k = (0, 0, 0.5). The least direct gap is 2.24 eV, at a point near k = (0, 0, 0.4). Here k is in the reciprocal axes of the conventional cell."]}, "run_times": {"this_calculation": ["The learned potential PET-MAD, first guess at the structure, which DFT may not use (36 atoms): 13 s on 4 vCPUs (AMD EPYC).", "RPBE single point (36 atoms, 12 k-points, spin-polarised): 38 s on 4 vCPUs (AMD EPYC).", "RPBE single point (36 atoms, 36 k-points): 10 s on 16 vCPUs (AMD EPYC).", "RPBE relaxation (36 atoms, 12 k-points, 7 steps): 13 s on 16 vCPUs (AMD EPYC).", "RPBE single point with band energies, 3 runs (36 atoms, 12 k-points): from 10 s (bands at 7 k-points) to 24 s (bands at 48 k-points) on 16 vCPUs, summing to 50 s.", "Together these used 23 vCPU-minutes."]}}